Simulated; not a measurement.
{"molecule": "CF3OCF=CF2", "what": "The cross section and rate for the ionisation of perfluoro(methyl vinyl ether) by electrons, with its polarisability, in the gas", "formula": "C3F6O", "smiles": "FC(F)=C(F)OC(F)(F)F", "about": "Each species is calculated as one molecule in vacuum, in its lowest form found. Molecules are chosen to fill series, and some have never been made.", "series": ["The ions of the trifluorovinyl compounds C2F3X, in the gas", "The ions of fluorinated ethers with three to five carbons, in the gas"], "method": {"structure": "The lowest form found of the neutral, a singlet, from starts that the learned potential OrbMol-v2 proposed. It was relaxed in ωB97X-D3(BJ), in PySCF.", "cross_section": "The binary-encounter-Bethe (BEB) model of Kim and Rudd (Phys. Rev. A 50, 3954), a formula with no fitted constant, on the binding and kinetic energies of Hartree–Fock orbitals from PySCF 2.15.1. Those are in def2-TZVP. The level with the largest share (99%) of the orbital that ωB97X-D3(BJ)'s ion lacks is moved to ωB97M-V's vertical ionisation energy, as is any that lies above that, and the others keep Hartree–Fock's energies, which are often too deep. The rates depend strongly on those levels, so they're rougher than the peak. It's the total over all the ions that a collision gives, but leaves out excitation followed by autoionisation. Orbitals of like energies are listed together.", "on_G₀W₀'s_levels": "The same sum, on ωB97X-D3(BJ)'s orbitals in that basis, with their binding energies from PySCF's G₀W₀ (density-fitted, by analytic continuation), and with no level moved. Each estimates a band of the photoelectron spectrum, without spin–orbit coupling, though beyond about 20 eV a real band often breaks up into satellites. Levels that DFT puts deeper than 40 eV only keep DFT's energies, and are marked so. A level's make-up is Löwdin's, in the free atoms' orbitals.", "dipole_and_polarisability": "ωB97M-V without its VV10 term, in PySCF, with all electrons in x2c-TZVPPall and diffuse functions. The polarisability is the electronic part alone, from the dipole in small static fields."}, "checks_against_measurements": ["On 13 measured peak cross sections of main-group molecules (etchants, CO2 and halides of Si, Ga, Ge and Sn), BEB on Hartree–Fock's levels is off by a mean of 1.54 Å² (20.6%), and it misses the limits that were set beforehand (20% in values, 50% in their differences, and 85% of those with the right sign). Its mean signed error is -9.8%, and its largest is 3.71 Å². Its differences between related molecules are 38% off, and 10 of the 11 that are clearly not zero have the right sign. On those 13, BEB on G₀W₀'s levels is off by 22.7%, and misses the limits too. On 7 more (alcohols, oxides of nitrogen and C2H2), which are too few to judge, the two are off by 12.5% and 20.6%, or 16.1% and 19.5% with a rough value for SiMe4.", "The rates, and the cross sections away from the peak, aren't checked.", "On 240 measured photoelectron bands up to 20 eV, of 50 small closed-shell molecules with no metal (matched in order), G₀W₀ is off by a mean of 0.24 eV (1.6%) and at most 1.0 eV, which passes the limit of 3% that was set beforehand. On 58 measured first bands of closed shells, many with heavy atoms, G₀W₀ is off by a mean of 0.15 eV (1.3%) and at most 0.5 eV, which passes the limit of 3% that was set beforehand. Radicals' aren't checked.", "On 16 measured polarisabilities (of hydrides, halides, three metallocenes and OsO4), ωB97M-V is off by a mean of 0.31 Å³ (3.6%), which passes the limit of 6% that was set beforehand, as do its trends. Its mean signed error is -2.2%, and its largest is 0.93 Å³. Its differences between related molecules are 11% off, and 23 of the 23 that are clearly not zero have the right sign."], "vertical_ionisation_energy_eV": {"ωB97M-V": 10.43, "PBE0-D3(BJ)": 10.39, "r²SCAN-D4": 10.15, "B2GP-PLYP-D3(BJ)": 10.56, "CCSD(T)": 10.74}, "Hartree–Fock_orbitals_[binding_eV,kinetic_eV,electrons]": [[11.3, 54.9, 2, "moved to the ionisation energy"], [16.4, 75.0, 2], [17.7, 78.1, 2], [18.3, 84.5, 2], [18.7, 93.8, 4], [19.0, 90.7, 4], [19.6, 86.9, 4], [20.2, 83.7, 6], [20.8, 78.9, 2], [21.7, 71.8, 2], [22.3, 77.6, 2], [23.0, 75.3, 2], [23.9, 71.4, 6], [25.2, 74.8, 2], [27.4, 77.0, 2], [30.3, 61.6, 2], [40.9, 76.0, 2], [45.6, 103.5, 8], [47.2, 95.5, 2], [48.4, 89.0, 2], [312.7, 436.3, 6], [562.6, 794.3, 2], [717.6, 1013.4, 12]], "BEB_cross_section_Å²": {"12 eV": 0.134, "15 eV": 0.388, "20 eV": 0.959, "30 eV": 3.8, "50 eV": 7.69, "70 eV": 9.54, "100 eV": 10.5, "200 eV": 9.97, "500 eV": 6.74, "1000 eV": 4.33}, "its_peak": {"eV": 122, "Å²": 10.7}, "BEB_rate_coefficient_for_Maxwellian_electrons_m³_per_s": {"kT = 2 eV": {"value": 6.6e-17, "with_the_methods'_highest_and_lowest_ionisation_energies": [5.5e-17, 7.8e-17]}, "kT = 3 eV": {"value": 5.9e-16, "with_the_methods'_highest_and_lowest_ionisation_energies": [5.3e-16, 6.6e-16]}, "kT = 5 eV": {"value": 5e-15, "with_the_methods'_highest_and_lowest_ionisation_energies": [4.7e-15, 5.2e-15]}, "kT = 10 eV": {"value": 3.8e-14, "with_the_methods'_highest_and_lowest_ionisation_energies": [3.7e-14, 3.9e-14]}}, "on_G₀W₀'s_levels": {"G₀W₀_levels_[binding_eV,kinetic_eV,electrons,make-up]": [[10.7, 62.9, 2, "57% C 2p, 31% F 2p"], [14.2, 79.1, 2, "71% O 2p, 26% F 2p"], [15.6, 85.2, 2, "64% F 2p, 29% O 2p"], [16.1, 93.0, 4, "91% F 2p"], [16.7, 90.3, 6, "92% F 2p"], [17.2, 87.8, 4, "96% F 2p"], [17.7, 83.6, 6, "93% F 2p"], [18.3, 76.6, 2, "65% F 2p, 20% O 2p"], [19.2, 66.0, 2, "65% F 2p, 30% C 2p"], [20.1, 80.2, 2, "73% F 2p"], [20.9, 77.1, 2, "70% F 2p"], [21.6, 73.5, 6, "62% F 2p"], [22.8, 77.3, 2, "55% F 2p"], [24.6, 77.1, 2, "36% F 2p"], [26.7, 63.7, 2, "36% C 2s, 26% C 2p"], [35.0, 78.2, 2, "54% O 2s, 25% C 2p"], [39.3, 103.5, 8, "79% F 2s"], [40.8, 86.7, 2, "63% F 2s, 24% C 2s", "DFT's"], [40.9, 94.4, 2, "72% F 2s"], [286.0, 435.7, 6, "99% C 1s", "DFT's"], [525.8, 793.8, 2, "100% O 1s", "DFT's"], [675.6, 1012.8, 12, "100% F 1s", "DFT's"]], "BEB_cross_section_Å²": {"12 eV": 0.097, "15 eV": 0.344, "20 eV": 1.57, "30 eV": 5.24, "50 eV": 9.66, "70 eV": 11.6, "100 eV": 12.6, "200 eV": 11.7, "500 eV": 7.78, "1000 eV": 4.98}, "its_peak": {"eV": 115, "Å²": 12.7}, "BEB_rate_coefficient_for_Maxwellian_electrons_m³_per_s": {"kT = 2 eV": 6.4e-17, "kT = 3 eV": 7e-16, "kT = 5 eV": 6.6e-15, "kT = 10 eV": 5.1e-14}, "agreement": "Its first level, at 10.67 eV, is 2% above ωB97M-V's vertical ionisation energy. Its peak is 19% above that on Hartree–Fock's levels, and its rate at kT = 3 eV is 19% above theirs."}, "in_ωB97M-V": {"dipole_moment_D": 0.39, "mean_polarisability_Å³": 7.1}, "atoms_in_ωB97X-D3(BJ)_Å": "F 0.000 0.000 0.000; C 0.633 -0.234 1.127; F 0.028 0.292 2.168; C 1.761 -0.919 1.203; F 2.345 -1.419 0.119; O 2.452 -1.085 2.361; C 2.235 -2.261 3.042; F 3.017 -2.242 4.107; F 0.964 -2.371 3.432; F 2.529 -3.326 2.296", "run_times": ["ωB97X-D3(BJ) relaxations of a neutral species, with its vibrations, and its single points in four functionals and with spin–orbit coupling, and its ions at that structure, its Hartree–Fock orbitals and its dipole in small fields, in PySCF (10 atoms): 802 s on 8 vCPUs (AMD EPYC).", "ωB97X-D3(BJ) single points of a neutral and its cation, with the neutral's Hartree–Fock orbitals and G0W0 levels, in PySCF (10 atoms): 125 s on 8 vCPUs (AMD EPYC)."]}